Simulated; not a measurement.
{"formula": "CsMnCr(CN)6", "space_group": "F-43m", "property": "orbital make-up of the electronic states", "method": {"name": "r²SCAN, with Löwdin's projections of the states", "program": "our DFT code", "known_error": "In our tests on 61 crystals, our DFT code and VASP agreed within 0.05 eV on a centre and 1 point on a share nine times in ten, but another choice of orbitals often changes a share by 10 to 60% of itself, and typically moves a centre by 0.1 eV, or by 0.3 for an early metal's d and 0.7 for a metal's p."}, "notes": ["Our DFT code projects the states on free atoms' orbitals, made orthogonal by Löwdin's method, and our own script averages over energy, so counts and shares are approximate.", "A shell's centre is the mean energy of the middle 80% of its filled states, over all its element's atoms, and its marks are the means around their 10% and 90% points. Its count includes its share of the bonds, so a formally empty shell has one too.", "What a shell has below the lowest energy that is counted, as in the 2s bands of N, O and F, is left out, so its count can be short.", "Energies are from the valence-band top, and states are counted down to −12 eV, or −17 for Cs 5p. A shell may have gaps between its marks, so its centre is a mean and needn't be a level. Weight in a distant band can pull a mark far out, and the centre too.", "The shares of the highest filled and the lowest empty state are means over any states that are degenerate with them. Those within 0.3 eV can differ, since a flatter band nearby can outweigh that state.", "The rest of the states lies in shells that aren't named, such as most elements' outer s, or in no orbital, as between the atoms. Most metals' empty p shells aren't projected on, so their neighbours' counts and shares take in part of that weight.", "The empty d shell of Cs isn't projected on, so the other atoms' shares take in part of that weight.", "These states are calculated without spin–orbit coupling, which would split Cs 5p.", "The remaining notes are on the crystal's structure and ground state.", "r²SCAN can choose the wrong magnetic order, or give one to a crystal that really has none."], "caution": "The crystal's structure or ground state is in some doubt; see the notes after the results.", "values": {"filled_shells": {"Cs 5p": {"electrons_per_atom": 6.0, "centre_eV": -8.49, "lower_mark_eV": -8.6, "upper_mark_eV": -8.4}, "Mn 3d": {"electrons_per_atom": 5.2, "centre_eV": -1.79, "lower_mark_eV": -5.4, "upper_mark_eV": 0.0}, "Cr 3d": {"electrons_per_atom": 4.6, "centre_eV": -3.28, "lower_mark_eV": -5.9, "upper_mark_eV": -1.8}, "C 2p": {"electrons_per_atom": 2.5, "centre_eV": -4.36, "lower_mark_eV": -6.6, "upper_mark_eV": -3.3}, "N 2p": {"electrons_per_atom": 3.7, "centre_eV": -4.52, "lower_mark_eV": -7.2, "upper_mark_eV": -3.0}}, "shares_within_0.3_eV_of_the_valence_band_top_percent": {"Mn 3d": 68, "N 2p": 15, "C 2p": 2, "Cr 3d": 1, "the rest": 14}, "shares_within_0.3_eV_of_the_conduction_band_bottom_percent": {"Cr 3d": 64, "N 2p": 27, "C 2p": 6, "Mn 3d": 1, "the rest": 1}, "shares_of_the_highest_filled_state_percent": {"Mn 3d": 67, "N 2p": 16, "C 2p": 3, "the rest": 14}, "shares_of_the_lowest_empty_state_percent": {"Cr 3d": 63, "N 2p": 27, "C 2p": 8, "the rest": 2}, "other_spins_edge_below_the_valence_band_top_eV": 1.72, "other_spins_edge_above_the_conduction_band_bottom_eV": 1.71, "top_and_bottom_have_opposite_spins": false}, "structure": {"cell": {"a": 10.797}, "sites": [["Cs", "4a", 0, 0, 0], ["Mn", "4c", 0.25, 0.25, 0.25], ["Cr", "4d", 0.75, 0.75, 0.75], ["C", "24g", 0.5609, 0.25, 0.25], ["N", "24g", 0.0466, 0.25, 0.25]], "relaxed_in": "r²SCAN", "starting_structure": "a calculated one from the Materials Project"}, "ground_state": {"method": "r²SCAN", "program": "our DFT code", "energy_above_hull_meV_per_atom": 244, "magnetic_order": "ferrimagnetic"}, "notes_on_the_results": {"notes": ["The highest energy at which Cs 5p holds most of the states is −8.37 eV, and the next band begins 0.20 eV above that.", "The remaining notes are on the crystal's structure and ground state.", "Without a U, the gap in r²SCAN of a compound with moments on an open d shell can be several times too narrow."]}, "run_times": {"this_property": ["Our DFT code, r²SCAN single point with density of states (15 atoms, 4×4×4 k-mesh, 9×9×9 k-mesh for the density of states, spin-polarised): 27 s on 16 vCPUs (AMD EPYC)."]}}